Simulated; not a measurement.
{"material": "amorphous Ge₄₈In₁₃Se₂₇Te₁₂", "family": "infrared chalcogenide glasses", "design": {"base": "Ge", "second": "Se", "second_percent": 27, "third": "Te", "third_percent": 12, "fourth": "In", "fourth_percent": 13}, "nominal_atomic_percent": {"Ge": 48.0, "In": 13.0, "Se": 27.0, "Te": 12.0}, "method": "One cell of this glass, which learned potentials quenched from the melt and DFT then relaxed. One cell's values scatter about the glass's. The melts were cooled under a load, which was chosen to bring six trial glasses near their measured densities. So fast a quench leaves more disorder than a real glass has, and the composition may really crystallise or unmix. VASP then calculated the cells in r²SCAN+rVV10 at one k-point, without spin. A learned potential proposes how the ions follow a strain or a field, and directions in which it slides are pinned. That can leave one cell's modulus a fifth too high. The moduli are Voigt's averages, an upper bound. Neighbours are counted within 0.4 Å of the sum of their covalent radii but not across four-membered rings, and their means are over the atoms. The mean bond length averages each kind of bond's median. The formation energy is from the elements' crystals and molecules, with no correction. The electrons' responses are plain r²SCAN's. The spectrum is of independent electrons on a finer mesh, with the empty bands raised by HSE06's shift. Tauc's line is fitted where α is 100,000 to 400,000 per cm. The index is at 1550 nm, from that spectrum alone. The index leaves out the defects' absorption, below the Tauc gap or under 0.25 eV in r²SCAN. A nearly gapless cell's index can be a fifth from the others'.", "check_against_measurements": {"summary": "Against measurements on chalcogenide films and glasses, this method's mean error, and its root-mean-square error in a change, were: density 3% low and 4% (32 cases, and 1 with no value); Young's modulus 14% low and 20% (32 cases); index 7% high and 11% (18 cases); dielectric constant κ 4% high and 24% (8 cases, and 2 with no value); Tauc gap 22% low and 29% (27 cases). Over amorphous materials of all sorts, they were 1% high and 2% for 50 bond lengths, and 1% high and 13% for 53 coordination numbers. Between like materials the Tauc gap did no better than predicting no change. There were too few cases to judge dielectric constant κ. No formation energy or thermal conductivity was compared.", "properties": {"density": {"bar": "met", "least_change_taken_as_resolved": "10%"}, "Young's modulus": {"bar": "missed, with an error in a change of 20%, against a bar of 13% and 44% for predicting no change", "least_change_taken_as_resolved": "22%"}, "refractive index": {"bar": "missed, with an error in a change of 11%, against a bar of 3.5% and 22% for predicting no change", "least_change_taken_as_resolved": "13%"}, "mean bond length": {"bar": "missed, with an error in a change of 2.7% among films, against a bar of 2% and 22% for predicting no change", "least_change_taken_as_resolved": "4%"}, "mean coordination number": {"bar": "missed, with an error in a change of 13% (15% among films), against a bar of 10% and 69% for predicting no change", "least_change_taken_as_resolved": "17%"}}, "failed": {"Tauc gap, between like materials": "an error in a change of 29%, against a bar of 9% and 24% for predicting no change"}}, "atoms_in_the_cell": {"Ge": 46, "In": 12, "Se": 26, "Te": 12}, "density_g_per_cm3": 5.315, "youngs_modulus_gpa": 45.035, "mean_coordination": 3.479, "mean_bond_length_angstrom": 2.596, "formation_energy_ev_per_atom": -0.117, "refractive_index": 4.053, "tauc_gap_ev": 0.54, "bulk_modulus_gpa": 34.338, "shear_modulus_gpa": 17.572, "hse06_gap_between_levels_at_gamma_ev": 0.509, "failures": ["It gave no response to a field. Its gap in r²SCAN is under 0.25 eV, which is too narrow for a finite field."], "structure_from_the_learned_potential": {"cubic_cell_side_angstrom": 13.749, "positions_angstrom": {"Ge": [[8.127, 13.495, 2.815], [13.513, 11.834, 8.113], [5.604, 5.217, 9.595], [10.97, 9.78, 12.786], [7.575, 5.008, 0.877], [5.773, 3.019, 3.526], [9.57, 4.931, 8.507], [9.645, 12.827, 0.97], [6.287, 5.243, 4.525], [0.749, 13.614, 4.435], [3.428, 3.069, 6.813], [11.863, 1.685, 8.603], [2.602, 5.446, 6.22], [4.774, 6.686, 5.88], [12.033, 12.85, 1.576], [1.62, 1.4, 10.416], [8.447, 7.187, 8.29], [4.334, 12.971, 3.932], [8.025, 2.081, 3.656], [1.604, 1.664, 0.939], [13.178, 0.729, 0.016], [5.316, 3.926, 1.317], [1.016, 9.597, 8.503], [12.169, 3.09, 10.652], [1.392, 13.229, 6.824], [1.071, 5.56, 4.065], [1.755, 1.632, 7.935], [9.632, 2.933, 5.336], [0.218, 13.472, 11.591], [12.185, 0.333, 3.715], [12.899, 8.81, 2.503], [4.76, 11.221, 5.59], [4.617, 8.94, 4.556], [12.648, 6.959, 0.877], [7.669, 6.494, 2.886], [9.845, 1.327, 7.215], [4.363, 1.572, 4.935], [1.098, 10.05, 13.404], [1.039, 8.123, 3.873], [2.207, 12.201, 3.021], [6.931, 12.12, 6.21], [10.682, 13.332, 5.581], [2.724, 9.691, 3.037], [5.933, 7.158, 8.043], [12.388, 13.325, 9.76], [12.729, 10.561, 0.818]], "In": [[9.345, 0.535, 12.579], [11.964, 8.923, 6.195], [6.573, 10.153, 0.332], [6.529, 10.052, 10.213], [6.163, 1.363, 10.387], [11.56, 3.082, 3.412], [9.693, 6.804, 4.556], [8.242, 0.083, 8.996], [8.163, 6.355, 12.334], [13.178, 6.076, 8.386], [3.718, 2.822, 13.269], [3.553, 7.092, 13.567]], "Se": [[10.548, 7.403, 13.599], [5.968, 7.931, 12.727], [7.852, 4.482, 10.344], [10.195, 12.678, 10.616], [8.824, 11.922, 4.582], [2.261, 13.052, 0.783], [2.001, 6.17, 8.416], [9.271, 10.465, 0.806], [5.372, 3.165, 8.358], [7.97, 11.353, 8.173], [0.725, 3.494, 11.187], [0.795, 9.619, 5.754], [3.411, 11.988, 7.431], [8.191, 4.72, 6.107], [4.649, 8.923, 8.912], [13.529, 2.799, 7.3], [11.539, 5.398, 10.393], [3.376, 9.734, 0.679], [12.477, 8.605, 8.856], [3.725, 0.879, 11.448], [10.933, 9.178, 3.708], [9.122, 8.561, 6.463], [11.402, 11.497, 6.962], [9.179, 3.291, 1.797], [5.922, 12.85, 2.089], [11.374, 2.3, 12.844]], "Te": [[8.932, 8.572, 10.463], [3.68, 5.098, 11.452], [6.817, 9.052, 3.083], [6.119, 12.017, 12.063], [6.624, 0.916, 6.339], [13.242, 4.527, 1.534], [0.698, 7.485, 12.671], [12.331, 5.92, 5.615], [1.603, 11.257, 11.159], [3.676, 5.821, 2.305], [7.074, 2.087, 12.933], [1.679, 2.193, 3.576]]}}, "structure_relaxed_by_dft": {"cubic_cell_side_angstrom": 13.74, "positions_angstrom": {"Ge": [[8.084, 13.576, 2.869], [13.477, 11.884, 8.009], [5.606, 5.253, 9.591], [10.524, 9.768, 12.936], [7.551, 4.962, 0.847], [5.746, 3.097, 3.582], [9.579, 4.936, 8.55], [9.621, 12.905, 1.049], [6.338, 5.25, 4.668], [0.728, 13.663, 4.357], [3.411, 3.112, 6.767], [11.799, 1.729, 8.644], [2.647, 5.492, 6.163], [4.811, 6.73, 5.952], [12.025, 12.832, 1.512], [1.593, 1.372, 10.311], [8.467, 7.188, 8.283], [4.245, 13.034, 3.921], [8.018, 2.161, 3.641], [1.566, 1.757, 0.815], [13.081, 0.761, 13.64], [5.228, 4.016, 1.358], [1.029, 9.703, 8.575], [12.138, 3.081, 10.708], [1.391, 13.265, 6.736], [1.245, 5.556, 3.874], [1.707, 1.685, 7.873], [9.65, 2.895, 5.341], [0.191, 13.422, 11.498], [12.123, 0.341, 3.659], [12.844, 8.872, 2.394], [4.71, 11.218, 5.528], [4.599, 8.886, 4.521], [12.627, 6.961, 0.835], [7.712, 6.405, 2.947], [9.84, 1.231, 7.197], [4.342, 1.608, 4.931], [1.048, 10.123, 13.484], [1.075, 8.16, 3.681], [2.135, 12.219, 2.922], [6.874, 12.099, 6.227], [10.684, 13.237, 5.558], [2.813, 9.727, 2.899], [5.957, 7.207, 8.095], [12.347, 13.319, 9.681], [12.516, 10.567, 0.627]], "In": [[8.993, 0.195, 12.474], [12.112, 8.849, 6.136], [6.426, 10.321, 0.705], [6.541, 9.698, 10.777], [6.116, 1.339, 10.267], [11.546, 3.148, 3.362], [9.795, 6.668, 4.606], [8.199, 0.017, 8.954], [8.373, 6.339, 12.298], [13.217, 6.016, 8.404], [3.869, 2.602, 13.165], [3.662, 7.283, 13.549]], "Se": [[10.34, 7.432, 0.187], [6.302, 7.956, 12.935], [7.857, 4.434, 10.327], [10.184, 12.541, 10.474], [8.778, 11.931, 4.574], [2.24, 13.125, 0.704], [2.07, 5.98, 8.438], [9.119, 10.549, 1.087], [5.38, 3.233, 8.279], [7.749, 11.296, 8.21], [0.727, 3.437, 11.211], [0.922, 9.577, 5.639], [3.402, 12.033, 7.395], [8.2, 4.634, 6.245], [4.702, 8.896, 9.146], [13.403, 2.785, 7.229], [11.591, 5.407, 10.488], [3.719, 9.933, 0.646], [12.528, 8.581, 8.828], [3.687, 0.614, 11.145], [10.928, 9.133, 3.733], [9.234, 8.484, 6.474], [11.345, 11.389, 6.951], [9.173, 3.263, 1.76], [5.857, 12.999, 2.095], [11.14, 2.124, 12.698]], "Te": [[9.114, 8.569, 10.395], [3.846, 5.147, 11.561], [6.99, 8.942, 3.408], [6.422, 12.141, 12.071], [6.623, 0.927, 6.306], [13.115, 4.464, 1.31], [0.723, 7.514, 12.677], [12.454, 5.871, 5.586], [1.552, 11.181, 11.081], [3.817, 6.085, 2.403], [6.9, 2.081, 12.905], [1.631, 2.285, 3.532]]}}, "run_times": ["melt and quench on a learned NEP in LAMMPS, and an anneal on PET-MAD-S 1.6, 6 runs (96 to 104 atoms): 932 to 1,291 s each on 4 vCPUs (AMD EPYC).", "r²SCAN+rVV10 relaxation in VASP, 6 runs (96 to 104 atoms): 420 to 779 s each on 16 vCPUs (AMD EPYC, Intel Xeon).", "r²SCAN response to a field in VASP, with no result: 85 s on 16 vCPUs (AMD EPYC).", "r²SCAN+rVV10 elastic constants in VASP, 6 runs (96 to 104 atoms): 421 to 919 s each on 16 vCPUs (AMD EPYC, Intel Xeon).", "HSE06 levels in VASP, 4 runs (96 to 104 atoms): 115 to 243 s each on 16 vCPUs (AMD EPYC).", "r²SCAN optical spectrum in VASP, 4 runs (96 to 104 atoms): 368 to 704 s each on 16 vCPUs (AMD EPYC).", "r²SCAN response to a field in VASP, 3 runs (96 to 104 atoms): 2,141 to 2,854 s each on 16 vCPUs (AMD EPYC).", "r²SCAN+rVV10 force constants in VASP, 3 runs (96 to 104 atoms): 541 to 684 s each on 16 vCPUs (AMD EPYC)."]}